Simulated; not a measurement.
{"series": "Wet etching by water, with 6 further water molecules: Si–SiH₃, with OH or SiH₃ on the centre", "what_changes": "the number of SiH₃ groups on the centre", "about": "These values are gathered from the members' own records, and the series may have further members that aren't given here. A pair of members is compared in the methods that have both. The methods disagree on it if two put it in opposite orders, each by more than any stated margin, and it's otherwise too close to tell if one is within that margin. Signs are counted likewise. A percentage is null where the mean size is within the margin. Agreement between methods doesn't show that they're right.", "quantities": [{"quantity": "the free-energy barrier at 25 °C, in kJ/mol, as the largest rise from the separate reactants, their complex or an intermediate", "methods_and_checks": ["Each cluster is a free molecule, whose name gives the bond that breaks after a dash, or as atoms 1 and 2 of its SMILES, and one step's rate isn't a film's etch rate. The functionals' values are def2-TZVPD single points by PySCF 2.15.1, in SMD water unless another continuum is named, on B3LYP-D4's structures, which a learned potential proposed, and with B3LYP-D4's vibrations. Any CCSD(T) is Psi4 1.11's DLPNO, with MP2's correction to the basis limit and ωB97M-V's solvation. The separate reactants are the cluster alone, and the etchant with its waters, each at 1 mol/L but for water, which is pure. Every method's barrier is along the path whose top is the lowest found by ωB97M-V, though it may start from a minimum beside that path, and every method's highest free energy is on that same path, which needn't be the lowest by the other methods. These calculations missed their check against measurements. ωB97M-V's barriers are 13 kJ/mol (17%) off on average for molecules in water, and order 49 of 53 clearly different pairs rightly, but its differences are about as far off as the measured ones are large. Against films' etch rates it's 27 kJ/mol (30%) off for Si, Ge and their compounds, and 44 (54%) too low for metals' oxides. It orders only 24 of 35 clear pairs of films rightly, and wrongly makes nitride faster than silica in dilute HF, and Ge slower than Si in H₂O₂."], "members": [{"member": "Si(OH)₃–SiH₃", "note": "Associative.", "ωB97M-V": 90.9, "PBE0-D3(BJ)": 83.8, "r²SCAN-D4": 82.0, "LC-ωPBE-D3(BJ)": 100.8, "ωB97M-V in C-PCM": 95.0}, {"member": "Si(SiH₃)(OH)₂–SiH₃", "note": "Associative.", "ωB97M-V": 83.0, "PBE0-D3(BJ)": 75.6, "r²SCAN-D4": 71.9, "LC-ωPBE-D3(BJ)": 92.6, "ωB97M-V in C-PCM": 86.6}, {"member": "Si(SiH₃)₂(OH)–SiH₃", "note": "Associative.", "ωB97M-V": 95.4, "PBE0-D3(BJ)": 87.7, "r²SCAN-D4": 84.4, "LC-ωPBE-D3(BJ)": 104.3, "ωB97M-V in C-PCM": 102.9}], "agreement": {"margin": 4.0, "all methods": {"on_each_member's_sign": {"agree": 3, "disagree": 0}, "on_each_pair's_order": {"agree": 2, "disagree": 0, "too_close_to_tell": 1}}, "PBE0-D3(BJ) against ωB97M-V": {"on_each_member's_sign": {"agree": 3, "disagree": 0}, "on_each_pair's_order": {"agree": 2, "disagree": 0, "too_close_to_tell": 1}, "mean_difference": -7.4, "mean_absolute_difference_as_percent_of_the_mean_size": 8.2, "mean_absolute_difference_in_changes_between_members_as_percent_of_their_mean_size": 4.8}, "r²SCAN-D4 against ωB97M-V": {"on_each_member's_sign": {"agree": 3, "disagree": 0}, "on_each_pair's_order": {"agree": 2, "disagree": 0, "too_close_to_tell": 1}, "mean_difference": -10.3, "mean_absolute_difference_as_percent_of_the_mean_size": 11.5, "mean_absolute_difference_in_changes_between_members_as_percent_of_their_mean_size": 17.7}, "LC-ωPBE-D3(BJ) against ωB97M-V": {"on_each_member's_sign": {"agree": 3, "disagree": 0}, "on_each_pair's_order": {"agree": 2, "disagree": 0, "too_close_to_tell": 1}, "mean_difference": 9.47, "mean_absolute_difference_as_percent_of_the_mean_size": 10.5, "mean_absolute_difference_in_changes_between_members_as_percent_of_their_mean_size": 8.1}, "ωB97M-V in C-PCM against ωB97M-V": {"on_each_member's_sign": {"agree": 3, "disagree": 0}, "on_each_pair's_order": {"agree": 3, "disagree": 0}, "mean_difference": 5.07, "mean_absolute_difference_as_percent_of_the_mean_size": 5.6, "mean_absolute_difference_in_changes_between_members_as_percent_of_their_mean_size": 31.5}}}, {"quantity": "the path's highest free energy above the separate reactants at 25 °C, in kJ/mol", "methods_and_checks": ["Each cluster is a free molecule, whose name gives the bond that breaks after a dash, or as atoms 1 and 2 of its SMILES, and one step's rate isn't a film's etch rate. The functionals' values are def2-TZVPD single points by PySCF 2.15.1, in SMD water unless another continuum is named, on B3LYP-D4's structures, which a learned potential proposed, and with B3LYP-D4's vibrations. Any CCSD(T) is Psi4 1.11's DLPNO, with MP2's correction to the basis limit and ωB97M-V's solvation. The separate reactants are the cluster alone, and the etchant with its waters, each at 1 mol/L but for water, which is pure. Every method's barrier is along the path whose top is the lowest found by ωB97M-V, though it may start from a minimum beside that path, and every method's highest free energy is on that same path, which needn't be the lowest by the other methods. These calculations missed their check against measurements. ωB97M-V's barriers are 13 kJ/mol (17%) off on average for molecules in water, and order 49 of 53 clearly different pairs rightly, but its differences are about as far off as the measured ones are large. Against films' etch rates it's 27 kJ/mol (30%) off for Si, Ge and their compounds, and 44 (54%) too low for metals' oxides. It orders only 24 of 35 clear pairs of films rightly, and wrongly makes nitride faster than silica in dilute HF, and Ge slower than Si in H₂O₂."], "members": [{"member": "Si(OH)₃–SiH₃", "ωB97M-V": 90.9, "PBE0-D3(BJ)": 83.8, "r²SCAN-D4": 82.0, "LC-ωPBE-D3(BJ)": 100.8, "ωB97M-V in C-PCM": 95.0}, {"member": "Si(SiH₃)(OH)₂–SiH₃", "ωB97M-V": 83.0, "PBE0-D3(BJ)": 75.6, "r²SCAN-D4": 71.9, "LC-ωPBE-D3(BJ)": 92.6, "ωB97M-V in C-PCM": 86.6}, {"member": "Si(SiH₃)₂(OH)–SiH₃", "ωB97M-V": 95.4, "PBE0-D3(BJ)": 87.7, "r²SCAN-D4": 84.4, "LC-ωPBE-D3(BJ)": 104.3, "ωB97M-V in C-PCM": 102.9}], "agreement": {"margin": 4.0, "all methods": {"on_each_member's_sign": {"agree": 3, "disagree": 0}, "on_each_pair's_order": {"agree": 2, "disagree": 0, "too_close_to_tell": 1}}, "PBE0-D3(BJ) against ωB97M-V": {"on_each_member's_sign": {"agree": 3, "disagree": 0}, "on_each_pair's_order": {"agree": 2, "disagree": 0, "too_close_to_tell": 1}, "mean_difference": -7.4, "mean_absolute_difference_as_percent_of_the_mean_size": 8.2, "mean_absolute_difference_in_changes_between_members_as_percent_of_their_mean_size": 4.8}, "r²SCAN-D4 against ωB97M-V": {"on_each_member's_sign": {"agree": 3, "disagree": 0}, "on_each_pair's_order": {"agree": 2, "disagree": 0, "too_close_to_tell": 1}, "mean_difference": -10.3, "mean_absolute_difference_as_percent_of_the_mean_size": 11.5, "mean_absolute_difference_in_changes_between_members_as_percent_of_their_mean_size": 17.7}, "LC-ωPBE-D3(BJ) against ωB97M-V": {"on_each_member's_sign": {"agree": 3, "disagree": 0}, "on_each_pair's_order": {"agree": 2, "disagree": 0, "too_close_to_tell": 1}, "mean_difference": 9.47, "mean_absolute_difference_as_percent_of_the_mean_size": 10.5, "mean_absolute_difference_in_changes_between_members_as_percent_of_their_mean_size": 8.1}, "ωB97M-V in C-PCM against ωB97M-V": {"on_each_member's_sign": {"agree": 3, "disagree": 0}, "on_each_pair's_order": {"agree": 3, "disagree": 0}, "mean_difference": 5.07, "mean_absolute_difference_as_percent_of_the_mean_size": 5.6, "mean_absolute_difference_in_changes_between_members_as_percent_of_their_mean_size": 31.5}}}, {"quantity": "the free energy of the whole reaction with the neutral reagent, between separate molecules with no explicit water at 25 °C, in kJ/mol", "methods_and_checks": ["Each cluster is a free molecule, whose name gives the bond that breaks after a dash, or as atoms 1 and 2 of its SMILES, and one step's rate isn't a film's etch rate. The functionals' values are def2-TZVPD single points by PySCF 2.15.1, in SMD water unless another continuum is named, on B3LYP-D4's structures, which a learned potential proposed, and with B3LYP-D4's vibrations. Any CCSD(T) is Psi4 1.11's DLPNO, with MP2's correction to the basis limit and ωB97M-V's solvation. The separate reactants are the cluster alone, and the etchant with its waters, each at 1 mol/L but for water, which is pure.", "Against eight measured equilibria, ωB97M-V's net reactions are 28 kJ/mol (109%) too favourable for the four in which HF replaces a borate's OH, and 6 (47%) off on average for the rest."], "members": [{"member": "Si(OH)₃–SiH₃", "ωB97M-V": -129.6, "PBE0-D3(BJ)": -109.9, "r²SCAN-D4": -124.5, "LC-ωPBE-D3(BJ)": -115.9, "CCSD(T)": -125.7, "ωB97M-V in C-PCM": -133.7}, {"member": "Si(SiH₃)(OH)₂–SiH₃", "ωB97M-V": -127.6, "PBE0-D3(BJ)": -106.6, "r²SCAN-D4": -122.2, "LC-ωPBE-D3(BJ)": -113.1, "CCSD(T)": -122.5, "ωB97M-V in C-PCM": -131.7}, {"member": "Si(SiH₃)₂(OH)–SiH₃", "ωB97M-V": -99.7, "PBE0-D3(BJ)": -76.8, "r²SCAN-D4": -91.1, "LC-ωPBE-D3(BJ)": -84.8, "CCSD(T)": -93.1, "ωB97M-V in C-PCM": -104.0}], "agreement": {"margin": 4.0, "all methods": {"on_each_member's_sign": {"agree": 3, "disagree": 0}, "on_each_pair's_order": {"agree": 2, "disagree": 0, "too_close_to_tell": 1}}, "PBE0-D3(BJ) against ωB97M-V": {"on_each_member's_sign": {"agree": 3, "disagree": 0}, "on_each_pair's_order": {"agree": 2, "disagree": 0, "too_close_to_tell": 1}, "mean_difference": 21.2, "mean_absolute_difference_as_percent_of_the_mean_size": 17.8, "mean_absolute_difference_in_changes_between_members_as_percent_of_their_mean_size": 10.7}, "r²SCAN-D4 against ωB97M-V": {"on_each_member's_sign": {"agree": 3, "disagree": 0}, "on_each_pair's_order": {"agree": 2, "disagree": 0, "too_close_to_tell": 1}, "mean_difference": 6.37, "mean_absolute_difference_as_percent_of_the_mean_size": 5.4, "mean_absolute_difference_in_changes_between_members_as_percent_of_their_mean_size": 11.7}, "LC-ωPBE-D3(BJ) against ωB97M-V": {"on_each_member's_sign": {"agree": 3, "disagree": 0}, "on_each_pair's_order": {"agree": 2, "disagree": 0, "too_close_to_tell": 1}, "mean_difference": 14.4, "mean_absolute_difference_as_percent_of_the_mean_size": 12.1, "mean_absolute_difference_in_changes_between_members_as_percent_of_their_mean_size": 4.0}, "CCSD(T) against ωB97M-V": {"on_each_member's_sign": {"agree": 3, "disagree": 0}, "on_each_pair's_order": {"agree": 2, "disagree": 0, "too_close_to_tell": 1}, "mean_difference": 5.2, "mean_absolute_difference_as_percent_of_the_mean_size": 4.4, "mean_absolute_difference_in_changes_between_members_as_percent_of_their_mean_size": 9.0}, "ωB97M-V in C-PCM against ωB97M-V": {"on_each_member's_sign": {"agree": 3, "disagree": 0}, "on_each_pair's_order": {"agree": 2, "disagree": 0, "too_close_to_tell": 1}, "mean_difference": -4.17, "mean_absolute_difference_as_percent_of_the_mean_size": 3.5, "mean_absolute_difference_in_changes_between_members_as_percent_of_their_mean_size": 0.7}}}]}